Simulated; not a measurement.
{"formula": "Ba3In2As4", "space_group": "C2/c", "property": "phonon spectrum", "method": {"name": "harmonic phonons by finite displacements in r²SCAN+rVV10", "program": "The DFT code for the forces and phonopy 4.13 for the interpolation, with our own scripts for the force constants and sums", "known_error": "In our tests of r²SCAN on insulators without moments, the highest optical frequency at Γ, without any longitudinal shift, was typically 1.3% from the measured one (91 crystals) and the entropy at 298 K 1.2% (62), with nine in ten within about 6 and 4%, but one soft polar mode was 30% too low."}, "notes": ["The force constants are from frozen waves at 6 distinct wavevectors, on a superlattice that is at least 14 Å across.", "The LO–TO splitting is from Born charges and ε∞ found by perturbation theory with r²SCAN.", "The optical frequencies at Γ are without the shift of the longitudinal modes.", "The sums over the modes are given whether or not the crystal survives to each temperature, and leave out anharmonicity and thermal expansion.", "An instability between the calculated wavevectors could be missed, as could a weak one to a uniform strain.", "The Debye temperature is that of a Debye spectrum with the same mean frequency, and can lie far from the usual one, which rests on the sound waves.", "The dispersion's lines are in the reciprocal axes of the conventional cell, and run from Γ up to the wave that doubles the primitive cell. A point with * is interpolated, which is least sure for the lowest branches, and can make a real mode imaginary. At ζ = 0 the longitudinal modes have their shift for that direction.", "Wavevectors q are in the reciprocal axes of the conventional cell.", "The remaining notes are on the crystal's structure and ground state.", "The gap in r²SCAN+rVV10 is typically 20 to 30% too narrow, by our tests."], "values": {"has_imaginary_modes": false, "highest_frequency_cm-1": 219, "optical_frequencies_at_gamma_cm-1": [41, 47, 49, 54, 55, 58, 63, 64, 66, 66, 68, 74, 74, 75, 79, 81, 86, 88, 88, 89, 94, 96, 97, 99, 102, 103, 108, 110, 112, 117, 120, 129, 129, 135, 138, 155, 158, 158, 168, 170, 171, 175, 177, 181, 186, 191, 195, 201, 203, 205, 212], "highest_longitudinal_frequency_at_gamma_cm-1": 219, "frequencies_at_zone_boundary_cm-1": {"q = (1/2, 1/2, 0)": [31, 34, 39, 40, 42, 50, 57, 57, 61, 64, 66, 68, 69, 72, 74, 74, 77, 79, 81, 82, 85, 86, 88, 89, 95, 96, 98, 98, 104, 105, 107, 112, 116, 124, 129, 134, 135, 137, 159, 159, 163, 164, 170, 171, 178, 182, 187, 187, 194, 198, 203, 204, 212, 216], "q = (1, 0, 0)": [34, 36, 39, 40, 48, 49, 52, 54, 56, 57, 62, 63, 68, 72, 74, 76, 78, 79, 84, 86, 86, 86, 87, 97, 100, 101, 101, 101, 102, 104, 105, 111, 116, 122, 131, 134, 134, 140, 153, 157, 159, 164, 174, 177, 178, 179, 183, 190, 193, 201, 203, 204, 206, 214], "q = (1/2, 1/2, 1/2)": [36, 40, 41, 44, 47, 48, 51, 56, 60, 62, 62, 67, 69, 71, 73, 76, 78, 78, 85, 86, 88, 90, 93, 94, 96, 97, 98, 100, 103, 105, 111, 113, 120, 123, 130, 132, 133, 138, 158, 158, 159, 162, 173, 175, 176, 184, 185, 188, 191, 192, 205, 208, 213, 214], "q = (0, 0, 1/2)": [36, 36, 38, 38, 40, 40, 54, 54, 57, 57, 61, 61, 74, 74, 75, 75, 80, 80, 81, 81, 86, 86, 91, 91, 97, 97, 100, 100, 107, 107, 115, 115, 127, 127, 130, 130, 138, 138, 158, 158, 160, 160, 174, 174, 179, 179, 182, 182, 191, 191, 205, 205, 213, 213], "q = (1, 0, 1/2)": [38, 38, 48, 48, 51, 51, 53, 53, 58, 58, 62, 62, 64, 64, 72, 72, 75, 75, 83, 83, 88, 88, 96, 96, 99, 99, 104, 104, 110, 110, 112, 112, 119, 119, 132, 132, 136, 136, 159, 159, 162, 162, 173, 173, 177, 177, 190, 190, 192, 192, 206, 206, 210, 210]}, "dispersion_cm-1": {"(ζ, 0, 0)": {"ζ = 0": [0, 0, 0, 41, 48, 49, 54, 55, 58, 63, 64, 66, 66, 68, 74, 74, 75, 79, 81, 86, 88, 88, 89, 94, 96, 99, 102, 103, 103, 108, 110, 113, 117, 120, 129, 135, 138, 144, 155, 158, 158, 168, 170, 171, 175, 177, 186, 191, 195, 199, 203, 205, 208, 212], "ζ = 1/2*": [21, 22, 39, 44, 45, 48, 52, 54, 54, 60, 61, 63, 65, 72, 75, 76, 78, 78, 83, 84, 86, 88, 89, 93, 98, 100, 101, 102, 104, 107, 108, 115, 117, 123, 130, 133, 136, 141, 154, 157, 159, 166, 172, 174, 176, 178, 184, 190, 194, 200, 203, 206, 206, 213], "ζ = 1": [34, 36, 39, 40, 48, 49, 52, 54, 56, 57, 62, 63, 68, 72, 74, 76, 78, 79, 84, 86, 86, 86, 87, 97, 100, 101, 101, 101, 102, 104, 105, 111, 116, 122, 131, 134, 134, 140, 153, 157, 159, 164, 174, 177, 178, 179, 183, 190, 193, 201, 203, 204, 206, 214]}, "(0, ζ, 0)": {"ζ = 0": [0, 0, 0, 41, 47, 49, 54, 55, 58, 63, 64, 66, 66, 68, 74, 74, 75, 79, 81, 86, 88, 88, 89, 94, 97, 97, 99, 103, 105, 108, 110, 112, 120, 120, 129, 133, 135, 138, 158, 158, 167, 168, 170, 171, 175, 181, 181, 186, 195, 198, 201, 203, 212, 219], "ζ = 1/2*": [24, 29, 40, 41, 50, 53, 57, 58, 59, 61, 63, 69, 70, 71, 73, 75, 77, 79, 80, 85, 88, 88, 88, 92, 93, 95, 98, 99, 102, 105, 106, 109, 117, 122, 129, 133, 137, 137, 158, 160, 160, 166, 170, 173, 178, 181, 187, 189, 192, 199, 202, 204, 210, 218], "ζ = 1": [34, 36, 39, 40, 48, 49, 52, 54, 56, 57, 62, 63, 68, 72, 74, 76, 78, 79, 84, 86, 86, 86, 87, 97, 100, 101, 101, 101, 102, 104, 105, 111, 116, 122, 131, 134, 134, 140, 153, 157, 159, 164, 174, 177, 178, 179, 183, 190, 193, 201, 203, 204, 206, 214]}, "(0, 0, ζ)": {"ζ = 0": [0, 0, 0, 41, 49, 52, 54, 55, 60, 63, 64, 66, 66, 68, 74, 74, 75, 79, 81, 86, 88, 89, 91, 94, 96, 97, 102, 103, 108, 109, 110, 112, 117, 120, 129, 134, 135, 138, 155, 158, 158, 168, 171, 175, 175, 177, 182, 186, 191, 195, 203, 205, 212, 216], "ζ = 1/4*": [21, 21, 34, 43, 46, 50, 50, 53, 57, 59, 61, 65, 65, 71, 73, 75, 78, 78, 84, 85, 86, 86, 93, 94, 96, 96, 102, 103, 105, 107, 113, 115, 119, 126, 129, 132, 137, 138, 155, 159, 159, 165, 172, 175, 176, 179, 182, 184, 191, 194, 203, 205, 212, 215], "ζ = 1/2": [36, 36, 38, 38, 40, 40, 54, 54, 57, 57, 61, 61, 74, 74, 75, 75, 80, 80, 81, 81, 86, 86, 91, 91, 97, 97, 100, 100, 107, 107, 115, 115, 127, 127, 130, 130, 138, 138, 158, 158, 160, 160, 174, 174, 179, 179, 182, 182, 191, 191, 205, 205, 213, 213]}}, "density_of_states": {"bin_width_cm-1": 20, "percent_of_modes": [0, 4, 13, 16, 16, 11, 9, 5, 9, 9, 7]}, "mean_frequency_cm-1": 113, "mean_frequency_by_element_cm-1": {"Ba": 78, "In": 117, "As": 137}, "debye_temperature_of_the_mean_frequency_K": 217, "widest_gap_cm-1": 0, "zero_point_energy_meV_per_atom": 21.0, "vibrational_free_energy_meV_per_atom": {"50 K": 20, "100 K": 13, "200 K": -15, "298 K": -55, "600 K": -221, "1000 K": -501}, "vibrational_entropy_J_per_K_mol_atoms": {"50 K": 7.6, "100 K": 18.8, "200 K": 34.0, "298 K": 43.5, "600 K": 60.6, "1000 K": 73.3}, "isochoric_heat_capacity_J_per_K_mol_atoms": {"50 K": 12.2, "100 K": 19.7, "200 K": 23.4, "298 K": 24.2, "600 K": 24.8, "1000 K": 24.9}, "isochoric_specific_heat_at_298_K_J_per_g_K": 0.231, "mean_on_site_force_constant_N_per_m": {"Ba": 57, "In": 113, "As": 95}, "rms_displacement_along_one_axis_at_298_K_Å": {"Ba": 0.122, "In": 0.104, "As": 0.107}, "rms_displacement_along_one_axis_at_0_K_Å": {"Ba": 0.043, "In": 0.04, "As": 0.045}, "rms_displacement_by_axis_at_298_K_Å": {"Ba": {"a": 0.114, "b": 0.109, "c": 0.141}, "In": {"a": 0.105, "b": 0.097, "c": 0.11}, "As": {"a": 0.105, "b": 0.096, "c": 0.119}}}, "structure": {"cell": {"a": 14.335, "b": 11.154, "c": 7.217, "beta": 90.31}, "sites": [["Ba", "4e", 0, 0.0982, 0.25], ["Ba", "8f", 0.1232, 0.3716, 0.9581], ["In", "8f", 0.204, 0.1231, 0.5835], ["As", "8f", 0.114, 0.3266, 0.472], ["As", "8f", 0.1568, 0.0874, 0.9343]], "relaxed_in": "r²SCAN+rVV10", "starting_structure": "a calculated one from the Open Quantum Materials Database"}, "ground_state": {"method": "r²SCAN+rVV10", "program": "dft", "energy_above_hull_meV_per_atom": 0, "magnetic_order": "none"}, "notes_on_the_results": {"notes": ["The zone's boundary is listed only where a wave doubles the cell. The softest mode there has 35% of its kinetic energy on As, 34% on Ba and 31% on In, and moves the atoms mostly along c.", "The spectrum has no gap wider than 6 cm⁻¹."]}, "run_times": {"this_property": ["r²SCAN+rVV10 single point, 125 runs: from 15 s (18 atoms, 64 k-points) to 77 s (36 atoms, 32 k-points) on 16 vCPUs, summing to 98 min.", "r²SCAN DFPT permittivity and Born charges with their ground state (18 atoms, 48 k-points, 150-point k-mesh for the density and further k-points of its own for the field's response): 3.8 min on 16 vCPUs (AMD EPYC).", "phonopy, phonon spectrum and thermal properties from given force constants (18 atoms): 4 s on 4 vCPUs (AMD EPYC).", "phonopy, phonon density of states from given force constants (18 atoms): 3 s on 4 vCPUs (AMD EPYC).", "phonopy, phonon dispersion from given force constants (18 atoms): 2 s on 4 vCPUs (AMD EPYC).", "Together these used 27 vCPU-hours."]}}